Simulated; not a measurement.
{"formula": "Ga4SnO7", "space_group": "Pmn2_1", "property": "Seebeck coefficient against doping and temperature", "of": {"carriers": "holes"}, "method": {"name": "Boltzmann equation at a constant relaxation time, on r²SCAN's bands with spin–orbit coupling", "program": "The DFT code and BoltzTraP2 26.3.1", "known_error": "In our only tests with gaps over 1 eV in r²SCAN, on three oxides and TiCoSb, whose gaps reach 2.2 eV, it fell short of all 14 measured coefficients, typically by a third. Our checks add no k-points between the lines that a note describes, so a value can occasionally be off by several times what they show, above all where many bands cross near an edge, as in a supercell."}, "notes": ["Each mass is that of one parabolic band with as many holes and the same conductivity or Seebeck coefficient.", "The values without an axis are for grains of all orientations side by side.", "While one sign of carrier conducts, the coefficient depends on how the relaxation time changes with energy, and not on its length. The second set of values has scattering in proportion to the density of states, which in doped crystals missed measurements by more, nearly always falling short, and sometimes had the wrong sign.", "Doping only moves the Fermi level in the static crystal's bands, which is crude at 10²¹ per cm³. Phonon drag and polarons are left out, and whether the crystal can be so doped or so heated isn't calculated.", "The remaining notes are on the crystal's structure and ground state.", "The gap in r²SCAN is typically 20 to 30% too narrow, by our tests."], "caution": "Some of these results are doubtful; see the notes after them.", "structure": {"cell": {"a": 12.953, "b": 5.329, "c": 5.065}, "sites": [["Ga", "4b", 0.1195, 0.1704, 0], ["Ga", "4b", 0.2441, 0.681, 0.0185], ["Sn", "2a", 0, 0.6689, 0.3467], ["O", "2a", 0, 0.329, 0.1061], ["O", "4b", 0.1188, 0.8344, 0.0965], ["O", "4b", 0.1425, 0.1784, 0.651], ["O", "4b", 0.2253, 0.3591, 0.1608]], "relaxed_in": "r²SCAN", "starting_structure": "a calculated one from the Alexandria database"}, "values": {"net_doping_per_cm3": [1e+18, 1e+19, 1e+20, 1e+21], "seebeck_coefficient_microvolt_per_K": {"300 K": [646, 449, 262, 130], "600 K": [759, 561, 364, 177], "900 K": [791, 592, 394, 196]}, "seebeck_coefficient_with_scattering_by_density_of_states_microvolt_per_K": {"300 K": [558, 360, 171, 58], "600 K": [686, 488, 294, 136], "900 K": [760, 562, 366, 188]}, "seebeck_coefficient_by_axis_microvolt_per_K": {"a": {"300 K": [603, 405, 212, 52], "600 K": [693, 495, 298, 116], "900 K": [747, 548, 351, 162]}, "b": {"300 K": [645, 448, 261, 124], "600 K": [755, 557, 360, 173], "900 K": [787, 589, 390, 192]}, "c": {"300 K": [691, 494, 309, 166], "600 K": [792, 594, 396, 199], "900 K": [808, 609, 411, 207]}}, "conductivity_over_relaxation_time_1e18_per_ohm_m_s": {"300 K": [0.0092, 0.092, 0.88, 7.2], "600 K": [0.0071, 0.071, 0.7, 6.4], "900 K": [0.0059, 0.059, 0.58, 5.5]}, "conductivity_over_relaxation_time_by_axis_1e18_per_ohm_m_s": {"a": {"300 K": [0.0069, 0.068, 0.63, 3.0], "600 K": [0.0032, 0.032, 0.31, 2.1], "900 K": [0.0021, 0.021, 0.2, 1.6]}, "b": {"300 K": [0.014, 0.14, 1.3, 11], "600 K": [0.01, 0.1, 1.0, 9.1], "900 K": [0.0084, 0.084, 0.83, 7.7]}, "c": {"300 K": [0.0071, 0.071, 0.71, 7.9], "600 K": [0.0077, 0.077, 0.77, 7.9], "900 K": [0.0072, 0.072, 0.72, 7.1]}}, "fermi_level_below_the_valence_band_top_eV": {"300 K": [-0.13, -0.07, 0.0, 0.09], "600 K": [-0.32, -0.2, -0.08, 0.05], "900 K": [-0.54, -0.36, -0.18, 0.01]}, "conductivity_mass_in_electron_masses": {"300 K": [3.0, 3.1, 3.2, 3.9], "600 K": [4.0, 4.0, 4.0, 4.4], "900 K": [4.8, 4.8, 4.8, 5.2]}, "seebeck_mass_in_electron_masses": {"300 K": [3.3, 3.3, 3.5, 5.0], "600 K": [3.9, 3.9, 3.9, 3.9], "900 K": [3.3, 3.3, 3.3, 3.1]}, "highest_power_factor_over_relaxation_time_1e10_W_per_m_K2_s": {"300 K": 12, "600 K": 20, "900 K": 21}, "doping_at_that_power_factor_per_cm3": {"300 K": 1e+21, "600 K": 1e+21, "900 K": 1e+21}, "seebeck_coefficient_at_that_power_factor_microvolt_per_K": {"300 K": 130, "600 K": 177, "900 K": 196}, "gap_of_these_bands_eV": 3.12}, "ground_state": {"method": "r²SCAN", "program": "dft", "energy_above_hull_meV_per_atom": 95, "magnetic_order": "none"}, "notes_on_the_results": {"notes": ["The bands have a gap of 3.12 eV, against a gap of 3.13 eV without spin–orbit coupling.", "The sums count the calculated bands' states within 1.2 eV of the band edges, with BoltzTraP2's limit on the Fermi function's argument (fd._FD_XMAX) set to 60. For the second set, our script finds the mean squared velocity at each energy in bins of 0.005 meV, on up to eight randomly shifted k-meshes.", "BoltzTraP2 interpolated the bands from 576 k-points that symmetry leaves distinct, and misses further points near the edges by about 1 meV. The crystal's lattice planes lie up to 13.0 Å apart, so each k-point near a band edge was put on a line of 16 across the zone, at right angles to those planes. As a check, the sums were repeated with lines of half as many, and with a Fourier series that is smoother from one line to the next, each time with other random shifts. That changes the given tables of Seebeck coefficients and conductivities by 2% or less, with a coefficient's size taken as at least 86 μV/K and at most 500.", "The highest power factor is sought among the dopings of 10¹⁷ to 10²¹ per cm³ that give the coefficient the carriers' own sign, and leave the Fermi level within 0.5 eV of the gap. At 300, 600 and 900 K it is still rising at one of those limits."]}, "run_times": {"this_property": ["r²SCAN+SOC single point with band energies, 3 runs (24 atoms, 36 k-points): from 45 s (bands at 27 k-points) to 2.0 min (bands at 137 k-points) on 16 vCPUs (AMD EPYC), summing to 3.5 min.", "r²SCAN+SOC single point with band energies, 3 runs (24 atoms, 36 k-points): from 4.6 min (bands at 141 k-points) to 8.3 min (bands at 142 k-points) on 16 vCPUs (Intel Xeon), summing to 20 min.", "BoltzTraP2, band interpolation and Boltzmann transport, 3 runs (24 atoms, 18 bands): from 14 s (315 irreducible k-points) to 32 s (576 irreducible k-points) on 4 vCPUs (AMD EPYC), summing to 67 s.", "Together these used 6.3 vCPU-hours."]}}